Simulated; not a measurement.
{"series": "Core levels after adsorption of oxidants on fluorinated monoclinic HfO₂(001), with 7.6 bridging F per nm²", "what_changes": "the oxidant", "about": "These values are gathered from the members' own records, and the series may have further members that aren't given here. A pair of members is compared in the methods that have both. The methods disagree on it if two put it in opposite orders, each by more than any stated margin, and it's otherwise too close to tell if one is within that margin. Signs are counted likewise. A percentage is null where the mean size is within the margin. Agreement between methods doesn't show that they're right.", "quantities": [{"quantity": "O 1s binding energy from the clean face's vacuum level, in eV", "methods_and_checks": ["Plane-wave PAW DFT in VASP 6.6.1, as the difference of total energies with and without a core hole, corrected on a surface for the hole's periodic images. Each functional takes the same structure, which r²SCAN+rVV10 in our DFT code relaxed, mostly from a learned potential's proposal. Each element's binding energies are tied to one measured line, so the functionals' agreement on their size shows little, and it's their changes between members that test them. The runs have a frozen core, and on our test molecules r²SCAN's 2p shifts of Al, Si, P and S were on average 6 to 7% larger than all-electron PySCF's, by up to 0.6 eV, and some metals' were off by as large a share or more. A small shift whose initial- and final-state parts nearly cancel can be off by a larger one. A member with unlike atoms of an element gives the sort that its note names. Unless the quantity names an element, that atom can be of another element from one member to the next, as the one that binds comes first. Outside metals each face has its own zero, its vacuum level, so a change of binding energy between faces includes that of their potentials, and spectra wouldn't show it as it stands. Members can differ in their site and coverage, and their own records have the known errors."], "members": [{"member": "H2O", "note": "1s of O in H2O, bonded to 2 H, and to Hf of the surface; its sort is unchecked against measurements", "r²SCAN": 540.05, "HSE06": 540.09, "PBEsol": 539.93}, {"member": "H2O2", "note": "1s of O in H2O2, bonded to H and O, and to Hf of the surface; its own record has a doubt; its sort is unchecked against measurements. Its energy was slow to settle, probably as electrons drifted into a level that the hole pulls down, so every functional's value may include some or all of that transfer.", "HSE06": 540.48, "PBEsol": 540.28}, {"member": "N2O", "note": "1s of O in N2O, bonded to N, and to Hf of the surface; its sort is unchecked against measurements", "r²SCAN": 541.57, "HSE06": 541.51, "PBEsol": 541.45}, {"member": "CO2", "note": "1s of O in CO2, bonded to C, and to Hf of the surface; its sort is unchecked against measurements", "r²SCAN": 541.12, "HSE06": 541.13, "PBEsol": 540.98}]}, {"quantity": "shift of the named atom's line from the free molecule's, in eV", "methods_and_checks": ["Plane-wave PAW DFT in VASP 6.6.1, as the difference of total energies with and without a core hole, corrected on a surface for the hole's periodic images. Each functional takes the same structure, which r²SCAN+rVV10 in our DFT code relaxed, mostly from a learned potential's proposal. Each element's binding energies are tied to one measured line, so the functionals' agreement on their size shows little, and it's their changes between members that test them. The runs have a frozen core, and on our test molecules r²SCAN's 2p shifts of Al, Si, P and S were on average 6 to 7% larger than all-electron PySCF's, by up to 0.6 eV, and some metals' were off by as large a share or more. A small shift whose initial- and final-state parts nearly cancel can be off by a larger one. A member with unlike atoms of an element gives the sort that its note names. Unless the quantity names an element, that atom can be of another element from one member to the next, as the one that binds comes first. Outside metals each face has its own zero, its vacuum level, so a change of binding energy between faces includes that of their potentials, and spectra wouldn't show it as it stands. Members can differ in their site and coverage, and their own records have the known errors."], "members": [{"member": "H2O", "note": "1s of O in H2O, bonded to 2 H, and to Hf of the surface; counted from free H2O's O bonded to 2 H; its sort is unchecked against measurements", "r²SCAN": 0.15, "HSE06": 0.19, "PBEsol": 0.03}, {"member": "H2O2", "note": "1s of O in H2O2, bonded to H and O, and to Hf of the surface; counted from free H2O2's O bonded to H and O; its own record has a doubt; its sort is unchecked against measurements. Its energy was slow to settle, probably as electrons drifted into a level that the hole pulls down, so every functional's value may include some or all of that transfer.", "HSE06": -0.41, "PBEsol": -0.69}, {"member": "N2O", "note": "1s of O in N2O, bonded to N, and to Hf of the surface; counted from free N2O's O bonded to N; its sort is unchecked against measurements", "r²SCAN": -0.24, "HSE06": -0.17, "PBEsol": -0.37}, {"member": "CO2", "note": "1s of O in CO2, bonded to C, and to Hf of the surface; counted from free CO2's O bonded to C; its sort is unchecked against measurements", "r²SCAN": -0.32, "HSE06": -0.29, "PBEsol": -0.45}]}, {"quantity": "shift from the substrate's own line, of a surface atom that the species has changed, in eV", "methods_and_checks": ["Plane-wave PAW DFT in VASP 6.6.1, as the difference of total energies with and without a core hole, corrected on a surface for the hole's periodic images. Each functional takes the same structure, which r²SCAN+rVV10 in our DFT code relaxed, mostly from a learned potential's proposal. Each element's binding energies are tied to one measured line, so the functionals' agreement on their size shows little, and it's their changes between members that test them. The runs have a frozen core, and on our test molecules r²SCAN's 2p shifts of Al, Si, P and S were on average 6 to 7% larger than all-electron PySCF's, by up to 0.6 eV, and some metals' were off by as large a share or more. A small shift whose initial- and final-state parts nearly cancel can be off by a larger one. A member with unlike atoms of an element gives the sort that its note names. Unless the quantity names an element, that atom can be of another element from one member to the next, as the one that binds comes first. Outside metals each face has its own zero, its vacuum level, so a change of binding energy between faces includes that of their potentials, and spectra wouldn't show it as it stands. Members can differ in their site and coverage, and their own records have the known errors."], "members": [{"member": "H2O", "note": "4f7/2 of surface Hf bonded to 4 O and 2 F, and to O of the species; its sort is unchecked against measurements", "r²SCAN": 0.2, "HSE06": 0.2, "PBEsol": 0.2}, {"member": "H2O2", "note": "4f7/2 of surface Hf bonded to 4 O and 2 F, and to O of the species; its sort is unchecked against measurements", "r²SCAN": 0.21, "HSE06": 0.23, "PBEsol": 0.2}, {"member": "O3", "note": "4f7/2 of surface Hf bonded to 4 O and 2 F, and to O of the species; its sort is unchecked against measurements", "r²SCAN": 0.16, "HSE06": 0.2, "PBEsol": 0.16}, {"member": "N2O", "note": "4f7/2 of surface Hf bonded to 4 O and 2 F, and to O of the species; its sort is unchecked against measurements", "r²SCAN": 0.2, "HSE06": 0.2, "PBEsol": 0.2}, {"member": "CO2", "note": "4f7/2 of surface Hf bonded to 4 O and 2 F, and to O of the species; its sort is unchecked against measurements", "r²SCAN": 0.23, "HSE06": 0.24, "PBEsol": 0.24}], "agreement": {"margin": 0.1, "all methods": {"on_each_member's_sign": {"agree": 5, "disagree": 0}, "on_each_pair's_order": {"agree": 0, "disagree": 0, "too_close_to_tell": 10}}, "HSE06 against r²SCAN": {"on_each_member's_sign": {"agree": 5, "disagree": 0}, "on_each_pair's_order": {"agree": 0, "disagree": 0, "too_close_to_tell": 10}, "mean_difference": 0.014, "mean_absolute_difference_as_percent_of_the_mean_size": 7.0, "mean_absolute_difference_in_changes_between_members_as_percent_of_their_mean_size": null}, "PBEsol against r²SCAN": {"on_each_member's_sign": {"agree": 5, "disagree": 0}, "on_each_pair's_order": {"agree": 0, "disagree": 0, "too_close_to_tell": 10}, "mean_difference": 0.0, "mean_absolute_difference_as_percent_of_the_mean_size": 2.0, "mean_absolute_difference_in_changes_between_members_as_percent_of_their_mean_size": null}}}]}